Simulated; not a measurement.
{"formula": "TiNbPd2", "space_group": "P4/mmm", "property": "electric field gradients and quadrupole couplings", "method": {"name": "r²SCAN", "program": "our DFT code", "known_error": "In our tests on 74 crystals, none a known magnet or with a U, 83 quadrupole couplings lay typically 10% from the measured ones, but small ones can be far off, and in four salts with nearly degenerate d orbitals Fe's Mössbauer splittings were mostly 1.6 to 3 times too large."}, "notes": ["The gradients are for atoms at rest. Vzz is the tensor's principal value of largest size. A coupling is the size of eQVzz/h, for the isotope's tabulated quadrupole moment Q (Stone, IAEA, INDC(NDS)-0833, 2021).", "The gradient at Pd is what is left of large parts that cancel. In our repeats of gradients over 0.3 × 10²¹ V/m² that passed our other checks, our DFT code's and VASP's sizes differed by over a quarter at 3 of 36 sites of Pd and 12 of 55 of Pt.", "The gradients are those of the magnetic state, whose order, uneven filling of the orbitals or slight distortion can give a site a gradient or an asymmetry that the structure's symmetry forbids. Where it makes a site's atoms differ, the largest is given. An NQR line leaves out the hyperfine field of that order, which would split it.", "The remaining notes are on the crystal's structure and ground state.", "r²SCAN can give a metal moments that are too large, or that the real one lacks, and can choose the wrong order."], "caution": "Some of these results are doubtful; see the notes after them.", "structure": {"cell": {"a": 2.813, "c": 7.962}, "sites": [["Ti", "1a", 0, 0, 0], ["Nb", "1b", 0, 0, 0.5], ["Pd", "2h", 0.5, 0.5, 0.2414]], "relaxed_in": "r²SCAN", "starting_structure": "a calculated one from the Alexandria database"}, "values": {"sites": {"Ti": {"Vzz_1e21_V_per_m2": null}, "Nb": {"Vzz_1e21_V_per_m2": -0.69, "asymmetry": 0.0, "Vzz_axis": "along c", "isotope": "93Nb", "quadrupole_coupling_size_MHz": 5.35, "highest_NQR_line_MHz": 0.891}, "Pd": {"Vzz_1e21_V_per_m2": -0.39, "asymmetry": 0.0, "isotope": "105Pd", "quadrupole_coupling_size_MHz": 6.27, "highest_NQR_line_MHz": 1.88}}}, "ground_state": {"method": "r²SCAN", "program": "our DFT code", "energy_above_hull_meV_per_atom": 69, "magnetic_order": "antiferromagnetic", "kind_of_order_is_decided_in_this_method": false}, "notes_on_the_results": {"notes": ["In 10²¹ V/m², Vzz comes out as +0.04 (asymmetry 0.00) at Ti. That isn't given as a value, since it changes much with the k-points.", "At Nb, a coarser mesh of k-points changes the gradient by 9%.", "By Löwdin's projections, Nb's d orbitals hold 4.31 electrons, and dxy + dx²−y² − (dxz + dyz)/2 − dz² is +0.27, with z along the axis of Vzz. These counts move charge from anions to cations, so they compare only between sites with like neighbours, and to about 0.03 electron. A positive imbalance makes Vzz more positive, but uneven p orbitals, which aren't counted, often outweigh it.", "At Pd, a coarser mesh of k-points may change the gradient by up to a quarter, or by 0.04 × 10²¹ V/m² where it is small.", "The remaining notes are on the crystal's structure and ground state.", "The magnetic order is undecided, since the lowest states are too close to rank with confidence."]}, "run_times": {"this_property": ["Our DFT code, r²SCAN single point with electric field gradients, 2 runs (8 atoms, spin-polarised): 27 s (1,536 k-points) and 39 s (3,174 k-points) on 16 vCPUs (AMD EPYC).", "Our DFT code, r²SCAN single point (8 atoms, 1,728 k-points, spin-polarised): 29 s on 16 vCPUs (AMD EPYC).", "Together these used 25 vCPU-minutes."]}}